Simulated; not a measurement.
{"formula": "Ba2AlGeP", "space_group": "P2_1/m", "property": "refractive index and optical absorption", "method": {"name": "r²SCAN+rVV10 by independent particles, moved to HSE06's gap, without excitons, local fields, phonons or spin–orbit coupling", "program": "dft", "known_error": "In our tests on 54 crystals with direct gaps over 1.2 eV, it missed the refractive index measured below the gap by 3% on average, while Abbe numbers were about a quarter too high, and absorption near the edge was often only half the measured."}, "caution": "The crystal's structure or ground state is in some doubt; see the notes after the results.", "structure": {"cell": {"a": 7.861, "b": 4.367, "c": 9.883, "beta": 107.35}, "sites": [["Ba", "2e", 0.1892, 0.25, 0.4061], ["Ba", "2e", 0.2298, 0.25, 0.9568], ["Al", "2e", 0.5168, 0.25, 0.7373], ["Ge", "2e", 0.6591, 0.25, 0.2999], ["P", "2e", 0.8207, 0.25, 0.8242]], "relaxed_in": "r²SCAN+rVV10", "starting_structure": "a calculated one from the Alexandria database"}, "values": {"refractive_index_at_long_wavelengths": 3.6, "electronic_permittivity": 12.9, "refractive_index_at_589_nm": 3.4, "refractive_index_at_589_nm_by_polarisation": {"along b": 3.63, "at 4° from c": 3.21, "nearly perpendicular to the bc plane": 3.47}, "birefringence_at_long_wavelengths": 0.842, "birefringence_at_589_nm": 0.417, "abbe_number": null, "onset_of_direct_absorption_at_1_per_μm_eV": 0.89, "onset_above_band_gap_eV": 0.28, "onset_of_direct_absorption_at_10_per_μm_eV": 1.09, "direct_absorption_at_589_nm_per_μm": 31, "efficiency_of_an_ideal_solar_cell_0.5_μm_thick_by_direct_absorption_percent": 15.7}, "ground_state": {"method": "r²SCAN+rVV10", "program": "dft", "energy_above_hull_meV_per_atom": 50, "magnetic_order": "none"}, "notes_on_the_results": {"notes": ["Every transition is moved up by 0.28 eV, which makes the least direct gap 0.85 eV, as in HSE06. The band gap in HSE06 is 0.60 eV, and without phonons nothing is absorbed between the two.", "The transition across r²SCAN+rVV10's least direct gap, at Γ, is forbidden or nearly so: its Kane energy 2|p|²/m is under 0.01 eV. The first transition at that point whose mean Kane energy is 1 eV or more lies 0.72 eV higher.", "Some polarisation reaches 1 per μm at 0.87 eV, and at 1.04 eV all of them do, a spread of 0.17 eV. The first polarisation lies along b and the last at 9° from a, 90° apart.", "Up to 8 eV, the mean ε₂, smoothed, has peaks of 12 at 1.3 eV and 11 at 2.6 eV.", "Light of 589 nm lies above the direct gap, so the index there is the real part of a complex one, which we haven't tested and which can change fast with the wavelength. The mean index doesn't rise from 656 nm to 486, where it is 3.53 and 3.19, so it has no Abbe number.", "Sunlight (AM1.5G) offers 62.2 mA/cm² above the band gap of 0.60 eV, of which a film 500 nm thick on a mirror, with no reflection at its front, absorbs 52.1 by direct transitions. With only the radiative loss of a perfect absorber with that gap, a film's efficiency would be 15.7%.", "The onsets share the error of HSE06's gap. In our tests on 27 semiconductors to which it gave under 1 eV, HSE06 missed the measured gap by 0.2 eV on average.", "The remaining notes are on the crystal's structure and ground state.", "In r²SCAN+rVV10, a gap as narrow as this crystal's is often half the real one, or less."]}, "run_times": {"this_property": ["HSE06 single point with band energies (10 atoms, 50 k-points, bands at 10 k-points): 29 s on 16 vCPUs (AMD EPYC).", "r²SCAN+rVV10 single point with independent-particle optics, 2 runs (10 atoms, 96 k-points): 42 s (1 k-point for the optics, 37 empty bands) and 28 min (77 empty bands) on 4 vCPUs (AMD EPYC).", "Together these used 2.1 vCPU-hours."]}}